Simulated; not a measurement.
{"formula": "LiNd5Se8", "space_group": "I-4", "property": "relaxed structure and formation energy", "method": {"name": "r²SCAN+rVV10", "program": "our DFT code"}, "notes": ["A learned potential took the relaxation's first steps, and DFT finished it. No distortion of lower symmetry was looked for, except any that an order of spins or orbitals brings, so the crystal may be unstable against one.", "The hull is built from a list of measured and predicted phases of these elements, in the same method. Most of those were relaxed by a learned potential and then loosely by DFT, which in a few left the potential's cell as it was.", "A label such as Nd1 counts that element's sites, in the structure's order.", "The formation energy is relative to bcc Li, double hcp Nd and trigonal Se.", "Our list of phases has no other structure of this formula, so none was compared.", "Nd is calculated as trivalent, with its 4f electrons held in the core, so their moment and levels are left out. Its PAW file is pslibrary's, regenerated with an added f projector that was set by agreement with VASP.", "Holding 4f in the core leaves false steps in formation energy from one lanthanide to the next. The energy above the hull mostly cancels these steps. A frozen 4f shell overstates the lanthanides' contraction. In our r²SCAN tests against measured cells, insulators' volumes were typically 2% too large with Pr or Nd and 1 to 2% too small with Dy to Tm, against 0.5% too large with Y, La or Lu.", "The gap in r²SCAN+rVV10 is typically 20 to 30% too narrow, by our tests."], "values": {"formation_energy_eV_per_atom": -2.136, "energy_above_hull_meV_per_atom": 6, "band_gap_eV": 1.84, "gap_is_direct": true, "least_direct_gap_eV": 1.84, "density_g_per_cm3": 6.48, "volume_Å3_per_atom": 24.87, "magnetic_order_without_4f_moments": "none", "dimensions_of_bonding": 3, "is_polar": false, "nearest_neighbours_Å": {"Li–Se": 2.9, "Nd–Se": 2.95}, "neighbours": {"Li": "8 Se (4 at 2.90 and 4 at 3.27 Å)", "Nd1": "8 Se (4 at 2.96 and 4 at 3.17 Å)", "Nd2": "8 Se at 2.95 to 3.23 Å", "Se1": "1 Li at 2.90 Å and 5 Nd at 2.95 to 3.23 Å", "Se2": "5 Nd at 2.95 to 3.18 Å and 1 Li at 3.27 Å"}, "lowest_mixture_of_other_formulas": [{"formula": "Nd2Se3", "space_group": "Pnma", "share_of_atoms": 0.893, "formation_energy_eV_per_atom": -2.229, "structure_is_by_analogy": true}, {"formula": "Li2Se", "space_group": "Fm-3m", "share_of_atoms": 0.107, "formation_energy_eV_per_atom": -1.42, "structure_is_from": "the Materials Project"}], "energy_above_that_mixture_meV_per_atom": 6}, "structure": {"cell": {"a": 8.827, "c": 8.939}, "sites": [["Li", "2a", 0, 0, 0], ["Nd", "2c", 0, 0.5, 0.25], ["Nd", "8g", 0.1277, 0.2529, 0.6287], ["Se", "8g", 0.0715, 0.3176, 0.9533], ["Se", "8g", 0.075, 0.1795, 0.3107]], "relaxed_in": "r²SCAN+rVV10", "before_relaxation": {"source": "a calculated one from the Alexandria database", "space_group": "I-4", "cell": {"a": 8.882, "c": 8.993}, "sites": [["Li", "2a", 0, 0, 0], ["Nd", "2c", 0, 0.5, 0.25], ["Nd", "8g", 0.1277, 0.2532, 0.6283], ["Se", "8g", 0.0723, 0.3184, 0.9536], ["Se", "8g", 0.0753, 0.179, 0.3101]]}}, "notes_on_the_results": {"notes": ["Through its 8 Se, Li shares faces with 8 Nd, edges with 4 Nd, and corners with 8 Nd. Through its 8 Se, Nd1 shares faces with 8 Nd, edges with 4 Li, and corners with 8 Nd. Through its 8 Se, Nd2 shares faces with 2 Li and 6 Nd, edges with 4 Nd, and corners with 2 Li and 6 Nd.", "The relaxed crystal is itself among the listed phases, one from Alexandria.", "No moments survive from a start with parallel spins.", "The band gap is direct, at Γ."], "on_the_method": {"known_error": "On compounds with a large volume per atom in our tests, it missed measured formation enthalpies by 0.06 eV per atom and volumes by 1.7% on average. Its competing phases and elements may have used any of our builds. Put on one zero, their energies agreed within 0.13 meV per atom in nine of ten, but about one magnetic run in fifty ended in another state."}}, "run_times": {"relaxation_and_ground_state": ["The learned potential PET-OMat, first guess at the structure, which DFT may not use (14 atoms): 11 s on 4 vCPUs (AMD EPYC).", "Our DFT code, r²SCAN+rVV10 single point, 2 runs (14 atoms): 35 s (3×3×3 k-mesh, spin-polarised) and 41 s (108 k-points) on 4 vCPUs (Intel Xeon).", "Our DFT code, r²SCAN+rVV10 relaxation (14 atoms, 3×3×3 k-mesh, 5 steps): 29 s on 4 vCPUs (Intel Xeon).", "Our DFT code, r²SCAN+rVV10 single point with band energies (14 atoms, 3×3×3 k-mesh, bands at 44 k-points): 19 s on 16 vCPUs (Intel Xeon).", "Our DFT code, r²SCAN+rVV10 single point with band energies (14 atoms, 3×3×3 k-mesh, bands at 6 k-points): 21 s on 4 vCPUs (Intel Xeon).", "Together these used 14 vCPU-minutes."]}}